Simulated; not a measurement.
{"formula": "Er3CuSiS7", "space_group": "P6_3", "property": "a calculation that gave no result", "of": {"calculation": "a switching path"}, "method": {"name": "a switching path, for the crystal as relaxed in r²SCAN", "program": "Our DFT code for the ground state"}, "notes": ["The remaining notes are on the crystal's structure and ground state.", "Er is calculated as trivalent, with its 4f electrons held in the core, so their moment and levels are left out. Its PAW file is pslibrary's, regenerated with an added f projector that was set by agreement with VASP.", "r²SCAN puts Cu's and Ag's filled d levels too high, so such a compound's gap is typically 0.6 to 1.1 eV too narrow, and can close."], "structure": {"cell": {"a": 9.769, "c": 5.693}, "sites": [["Er", "6c", 0.1323, 0.358, 0], ["Cu", "2a", 0, 0, 0.4436], ["Si", "2b", "1/3", "2/3", 0.5891], ["S", "2b", "1/3", "2/3", 0.2196], ["S", "6c", 0.0982, 0.259, 0.4634], ["S", "6c", 0.1048, 0.581, 0.7393]], "relaxed_in": "r²SCAN", "starting_structure": "a calculated one from the Materials Project"}, "ground_state": {"method": "r²SCAN", "program": "our DFT code", "energy_above_hull_meV_per_atom": 0, "magnetic_order_without_4f_moments": "none"}, "notes_on_the_results": {"notes": ["The polarisation would be the change from a reference, a non-polar structure halfway to the reversed crystal, and each near one that DFT was given couldn't be relaxed, or changed too far as it relaxed. The search went on to far references, which take a large shear, or a shift of over 1.2 Å for some atom or 0.56 Å as a root mean square. Their paths' values are printed only for comparison, since a real crystal may well not switch by so long a route. A far one, in space group P6_322, lies 312 meV per atom above the crystal. Its unrelaxed path's barrier is 312 meV per atom, and it carries 12.4 μC/cm². A far one, in space group P6_3/m, lies 306 meV per atom above the crystal. Its unrelaxed path's barrier is 335 meV per atom, and it carries 41.4 μC/cm². Of three far references that were found, DFT was given only the two that a learned potential, PET-OMat, chose after relaxing each itself. No value here is the potential's."]}, "run_times": {"this_calculation": ["Our DFT code, r²SCAN relaxation, 7 runs (24 atoms): from 9 s (20 k-points, 2 steps) to 1.7 min (24 k-points, 39 steps) on 16 vCPUs (AMD EPYC), summing to 3.5 min.", "Our DFT code, r²SCAN single point, 2 runs (24 atoms): 15 s (128 k-points) and 23 s (96 k-points) on 16 vCPUs (AMD EPYC).", "The learned potential PET-OMat, screening of polarisation-switching paths (24 atoms, 3 paths): 16 s on 4 vCPUs (AMD EPYC).", "Our DFT code, r²SCAN single point with band energies, 2 runs (24 atoms): 17 s (20 k-points, bands at 40 k-points) and 27 s (54 k-points, bands at 48 k-points) on 16 vCPUs (AMD EPYC).", "Our DFT code, r²SCAN single point with band energies, 2 runs (24 atoms): 21 s (20 k-points, bands at 10 k-points) and 29 s (54 k-points, bands at 3 k-points) on 4 vCPUs (AMD EPYC).", "Our DFT code, r²SCAN single point with Berry-phase polarisation, 22 runs (24 atoms): from 21 s (54 k-points) to 35 s (96 k-points) on 4 vCPUs (AMD EPYC), summing to 10 min.", "Together these used 2.0 vCPU-hours."]}}